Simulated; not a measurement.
{"formula": "AgCuF4", "space_group": "P2_1/c", "property": "a calculation that gave no result", "of": {"calculation": "magnetocrystalline anisotropy", "settings": {"functional": "r2SCAN", "self-consistent": false}}, "method": {"name": "magnetocrystalline anisotropy, for the crystal as relaxed in r²SCAN+U (U = 3 eV on Cu)", "program": "dft"}, "notes": ["The remaining notes are on the crystal's structure and ground state.", "r²SCAN+U can choose the wrong magnetic order, or give one to a crystal that really has none.", "Where Cu is beyond divalent, the gap and the moments can be false: r²SCAN with a U gave both to LaCuO₃, whose films are paramagnetic metals (Wang et al., arXiv:2504.07369, 2025)."], "caution": "The crystal's structure or ground state is in some doubt; see the notes after the results.", "structure": {"cell": {"a": 5.592, "b": 5.118, "c": 5.846, "beta": 108.72}, "sites": [["Ag", "2a", 0, 0, 0], ["Cu", "2d", 0.5, 0, 0.5], ["F", "4e", 0.1867, 0.1768, 0.4272], ["F", "4e", 0.3489, 0.6852, 0.7029]], "relaxed_in": "r²SCAN+U (U = 3 eV on Cu)", "starting_structure": "a calculated one, made by putting other elements into a structure from the Materials Project or the Crystallography Open Database and relaxing it with the learned potential PET-OMat"}, "ground_state": {"method": "r²SCAN+U", "program": "dft", "energy_above_hull_meV_per_atom": 18, "magnetic_order": "antiferromagnetic"}, "notes_on_the_results": {"notes": ["The anisotropy is not settled, since second variation couldn't be solved, and self-consistent runs alone aren't made for an order of so low a symmetry. The finest k-mesh has 60 points, with a smearing of 0.05 eV.", "The remaining notes are on the crystal's structure and ground state.", "The crystal has moments on Ag, which has no U, and in our tests on such compounds the gap in r²SCAN+U was typically a third of HSE06's."]}, "run_times": {"this_calculation": ["r²SCAN single point with force-theorem magnetic anisotropy, stopped by an error (24 atoms, 36 k-points, spin-polarised): 1.7 min on 16 vCPUs (AMD EPYC).", "r²SCAN single point, 2 runs (24 atoms, spin-polarised): 26 s (36 k-points) and 32 s (60 k-points) on 16 vCPUs (AMD EPYC).", "pymatgen, Ewald sums of magnetic dipoles: 1 s on 4 vCPUs (AMD EPYC).", "Together these used 42 vCPU-minutes."]}}